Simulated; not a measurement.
{"material": "amorphous Ge₃₈Sn₅Se₅₇", "nominal_atomic_percent": {"Ge": 38.0, "Se": 57.0, "Sn": 5.0}, "how_its_cells_were_made": "A learned potential (a NEP) cooled 6 melts of about 100 atoms (starting temperature 1200 K) at 0.7 K/ps, under 0.3 GPa, and another, PET-MAD, annealed them. VASP, in r²SCAN+rVV10 without spin, then relaxed each glass's atoms and volume at 0 K. The melts were cooled under a load, which was chosen to bring six trial glasses near their measured densities. So fast a quench leaves more disorder than a real glass has, and the composition may really crystallise or unmix.", "cell": "Number 5 of 6. One cell's values scatter about the glass's.", "atoms_in_the_cell": {"Ge": 38, "Se": 57, "Sn": 5}, "structure": {"method": "A learned potential's quench, last relaxed in r²SCAN+rVV10 by our DFT code.", "cubic_cell_side_angstrom": 14.081, "positions_angstrom": {"Ge": [[3.78, 9.35, 5.18], [0.18, 7.88, 0.83], [12.75, 10.21, 7.44], [6.96, 14.03, 5.5], [8.79, 10.15, 6.95], [12.68, 9.18, 11.5], [5.87, 0.47, 12.08], [3.69, 12.94, 9.64], [8.9, 7.05, 4.4], [12.77, 3.64, 10.45], [2.02, 4.27, 9.58], [7.33, 0.54, 1.41], [8.62, 5.62, 10.42], [11.61, 5.98, 1.42], [12.3, 2.66, 6.82], [2.14, 6.88, 6.97], [6.99, 11.25, 14.06], [12.07, 12.21, 10.12], [1.48, 2.14, 0.14], [7.84, 3.29, 13.63], [13.0, 13.02, 4.81], [7.85, 8.07, 11.48], [5.64, 6.52, 3.84], [2.44, 8.03, 3.6], [10.58, 13.98, 6.14], [9.86, 7.89, 7.71], [12.99, 13.89, 1.25], [0.43, 1.99, 3.76], [4.13, 5.51, 7.22], [1.19, 5.14, 13.22], [6.29, 8.09, 0.57], [11.42, 11.44, 13.78], [5.72, 5.29, 10.83], [9.7, 3.56, 9.32], [11.13, 3.98, 13.77], [9.35, 12.36, 3.89], [3.74, 12.76, 6.56], [4.85, 8.86, 9.97]], "Se": [[8.38, 9.34, 13.73], [10.47, 7.27, 9.95], [8.58, 12.46, 1.34], [13.27, 5.56, 11.69], [10.6, 10.74, 11.43], [3.45, 3.39, 7.95], [5.09, 10.24, 0.88], [0.0, 10.93, 5.65], [1.98, 13.4, 8.0], [3.89, 6.75, 2.22], [5.64, 6.66, 8.68], [4.86, 13.98, 1.84], [12.26, 0.58, 7.89], [2.16, 2.99, 2.45], [5.62, 3.67, 0.41], [1.04, 6.59, 4.87], [5.3, 4.72, 5.36], [13.93, 10.43, 9.49], [8.88, 5.95, 6.75], [12.44, 12.02, 2.56], [2.85, 9.11, 7.35], [3.21, 4.6, 11.55], [7.18, 9.68, 9.79], [3.44, 11.6, 4.51], [11.92, 8.34, 0.6], [7.73, 1.95, 11.69], [0.87, 6.27, 8.88], [12.27, 7.94, 6.88], [4.85, 0.9, 9.97], [0.59, 2.37, 9.92], [9.95, 10.04, 4.66], [1.6, 7.59, 13.09], [6.79, 12.35, 11.93], [10.93, 2.31, 11.08], [7.01, 11.87, 4.71], [7.56, 5.62, 2.83], [7.78, 1.42, 3.79], [9.47, 2.77, 1.15], [10.8, 11.54, 7.86], [11.7, 13.95, 13.39], [5.16, 11.72, 8.12], [4.76, 0.8, 5.93], [1.24, 13.69, 0.59], [9.06, 5.3, 12.91], [6.05, 8.58, 5.0], [14.03, 5.72, 1.82], [10.46, 2.49, 5.36], [1.18, 13.95, 4.33], [11.13, 6.06, 3.83], [0.12, 3.47, 5.62], [12.56, 1.88, 2.4], [8.24, 0.18, 7.53], [3.04, 11.9, 11.61], [1.19, 9.52, 2.28], [5.39, 7.44, 12.17], [11.83, 4.53, 8.35], [13.86, 10.8, 13.11]], "Sn": [[12.41, 8.69, 4.15], [0.59, 13.13, 11.96], [4.93, 2.23, 3.32], [8.28, 2.89, 7.01], [4.2, 1.5, 13.9]]}}, "density": {"method": "The volume that VASP's r²SCAN+rVV10 gave after the learned potential's quench.", "known_error": "It was about 4% under the measured density in 32 chalcogenide glasses and films.", "g_per_cm3": 4.67}, "thermal_conductivity": {"method": "Calculated by the harmonic theory of Allen and Feldman, in r²SCAN+rVV10 without spin, by our plane-wave PAW DFT code. That relaxed the cell's atoms again at its volume, to 0.003 eV/Å, and found its force constants by perturbation theory, at 300 eV and Γ. They were interpolated to 4×4×4 wavevectors, with the long-ranged forces of the Born charges. A mode's diffusivity sums its couplings to the others by the heat flux, and we gave that sum's delta function a Gaussian's standard deviation of 0.4 meV, which is four spacings of the lower half of the modes. The modes have Bose–Einstein statistics, and the structure is frozen at every temperature. Anharmonicity, the long free paths of sound waves, any electrons' heat and a film's interfaces are left out.", "known_error": "It usually reads low, and it failed its check on changes. For about 35 chalcogenide glasses and films at room temperature, it gave a median of about 0.75 of the measured value, and 0.6 to 1.15 for eight in ten. Most bulk selenides read about 0.7, as did Ge₂Sb₂Te₅, the best-measured film, while one laboratory's films and two Te-rich glasses mostly read high. It followed the changes among bulk Ge–Ga–Se glasses, but among like tellurides it did worse than assuming none. Other temperatures are unchecked, and many such glasses soften or crystallise below 600 K.", "at_300_k_w_per_m_k": 0.175, "along_x_y_and_z_at_300_k_w_per_m_k": [0.165, 0.152, 0.209], "by_temperature_w_per_m_k": {"100 K": 0.156, "150 K": 0.167, "200 K": 0.172, "250 K": 0.174, "300 K": 0.175, "400 K": 0.177, "500 K": 0.177, "600 K": 0.178}}, "dielectric_response": {"method": "Perturbation theory in r²SCAN+rVV10 by our DFT code, on one shifted k-point, with the ions' part from the harmonic modes at Γ. One soft mode can dominate that part in a cell.", "known_error": "These weren't checked against measurements, and defect levels in a quenched cell's gap can inflate them. In 99 chalcogenide cells the electronic constant was a median 6% above that of a method in VASP, and the static one 9%.", "electronic_dielectric_constant": 9.38, "static_dielectric_constant": 17.5, "mean_born_charges_e": {"Ge": 2.3, "Se": -1.76, "Sn": 2.64}}, "run_times": ["r²SCAN+rVV10 relaxation, perturbation theory with a field and Allen–Feldman sums in our DFT code (100 atoms): 938 s on 16 vCPUs (AMD EPYC)."]}